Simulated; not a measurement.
{"formula": "AgMn2Br6", "space_group": "P-31m", "property": "magnetic ordering temperature, exchange couplings and magnons", "method": {"name": "r²SCAN linear response, with a classical Monte Carlo", "program": "The DFT code and UppASD 6.0.2"}, "notes": ["The spins are turned slightly, with all the electrons free to relax, and the energy is mapped on E = −Σ J e·e over pairs of unit vectors, so a positive J favours parallel spins.", "The response leaves out the U with which the crystal was relaxed.", "The Curie–Weiss temperature is much rougher than an ordering temperature, and can have the wrong sign where couplings compete.", "A coupling's neighbours are the number of such pairs that an atom of its first site has, on average.", "The remaining notes are on the crystal's structure and ground state.", "r²SCAN+U+rVV10 can choose the wrong magnetic order, or give one to a crystal that really has none."], "caution": "Some of these results are doubtful; see the notes after them.", "values": {"curie_temperature_K": 200, "mean_field_temperature_K": 215, "curie_weiss_temperature_K": 215, "model_keeps_the_order": true, "magnon_bandwidth_meV": 32, "spin_wave_stiffness_meV_Å2": 303, "exchange_stiffness_pJ_per_m": 4.7, "mean_spins_with_what_they_induce_μB": {"Mn": 4.5}, "chief_couplings": [{"pair": "Mn–Mn", "distance_Å": 3.84, "neighbours": 3, "J_meV": 1.48}, {"pair": "Mn–Mn", "distance_Å": 6.13, "neighbours": 2, "J_meV": 1.29}, {"pair": "Mn–Mn", "distance_Å": 6.65, "neighbours": 6, "J_meV": 1.07}, {"pair": "Mn–Mn", "distance_Å": 7.24, "neighbours": 6, "J_meV": 1.56}, {"pair": "Mn–Mn", "distance_Å": 7.68, "neighbours": 3, "J_meV": 1.55}, {"pair": "Mn–Mn", "distance_Å": 9.05, "neighbours": 6, "J_meV": 1.37}, {"pair": "Mn–Mn", "distance_Å": 9.05, "neighbours": 6, "J_meV": 0.93}, {"pair": "Mn–Mn", "distance_Å": 9.83, "neighbours": 6, "J_meV": 1.36}]}, "structure": {"cell": {"a": 6.648, "c": 6.134}, "sites": [["Ag", "1a", 0, 0, 0], ["Mn", "2d", "1/3", "2/3", 0.5], ["Br", "6k", 0.3455, 0, 0.2556]], "relaxed_in": "r²SCAN+U+rVV10 (U = 1.7 eV on Mn)", "starting_structure": "a calculated one from the Alexandria database"}, "ground_state": {"method": "r²SCAN+U+rVV10", "program": "dft", "energy_above_hull_meV_per_atom": 35, "magnetic_order": "ferromagnetic"}, "notes_on_the_results": {"notes": ["An oxide or a halide without a gap is often a false metal, whose couplings can be far from the real crystal's.", "In this calculation it is a metal.", "All of one atom's couplings add up to: Mn +55.7 meV. The model fades them out between 12 and 24 Å, and each sum is of the faded ones, though the chief couplings are given whole.", "In the model this order is stable against every small turn, so no spiral, canting or other order lies lower.", "The magnons are from linear spin-wave theory without anisotropy. Their stiffness is the geometric mean of three principal values that run from 280 to 350 meV Å². The higher magnons would be broadened by the electrons' spin flips.", "The response is on a k-mesh of 512 points, with a smearing of 0.1 eV.", "A metal's distant couplings converge slowly. In our test on 142 metals of up to 16 atoms, by the force theorem, a k-mesh 1.5 times as fine, with the couplings faded out by 36 Å, changed the mean-field temperature by a median 1%. It changed those stiffnesses and magnon speeds that we would give as values by a median 3%, and one in ten by over 14%, and it reversed the order's stability against small turns in 9 of the metals.", "The remaining notes are on the crystal's structure and ground state.", "The crystal comes out as a metal with its U, which suits insulators: a U favours moments, and an order of charges or orbitals that would open a gap can be missed."]}, "run_times": {"this_property": ["r²SCAN single point (9 atoms, 80 k-points, spin-polarised, light settings): 26 s on 4 vCPUs (Intel Xeon).", "r²SCAN single point with exchange couplings (9 atoms, 8×8×8 k-mesh, spin-polarised): 7.3 min on 4 vCPUs (Intel Xeon).", "UppASD, classical Heisenberg Monte Carlo temperature scan with the model's ground state and spin waves (2 spins and 498 couplings per cell, supercells of some thousands of spins): 3.2 min on 2 vCPUs (AMD EPYC).", "Together these used 37 vCPU-minutes."]}}